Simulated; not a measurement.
{"formula": "BaSn(BO3)2", "space_group": "R-3", "property": "Seebeck coefficient against doping and temperature", "of": {"carriers": "electrons"}, "method": {"name": "Boltzmann equation at a constant relaxation time, on r²SCAN's bands with spin–orbit coupling", "program": "The DFT code and BoltzTraP2 26.3.1", "known_error": "In our only tests with gaps over 1 eV in r²SCAN, on three oxides and TiCoSb, whose gaps reach 2.2 eV, it fell short of all 14 measured coefficients, typically by a third."}, "notes": ["BoltzTraP2 interpolated the bands from 148 k-points that symmetry leaves distinct, and misses further points near the edges by about 1 meV.", "Each mass is that of one parabolic band with as many electrons and the same conductivity or Seebeck coefficient.", "The values without an axis are for grains of all orientations side by side.", "While one sign of carrier conducts, the coefficient depends on how the relaxation time changes with energy, and not on its length. The second set of values has scattering in proportion to the density of states, which in doped crystals missed measurements by more, nearly always falling short, and sometimes had the wrong sign.", "The highest power factor is sought among the dopings of 10¹⁷ to 10²¹ per cm³ that give the coefficient the carriers' own sign, and leave the Fermi level within 0.5 eV of the gap.", "Doping only moves the Fermi level in the static crystal's bands, which is crude at 10²¹ per cm³. Phonon drag and polarons are left out, and whether the crystal can be so doped or so heated isn't calculated.", "The remaining notes are on the crystal's structure and ground state.", "The gap in r²SCAN is typically 20 to 30% too narrow, by our tests."], "structure": {"cell": {"a": 5.039, "c": 17.624}, "sites": [["Ba", "3a", 0, 0, 0], ["Sn", "3b", 0, 0, 0.5], ["B", "6c", 0, 0, 0.2315], ["O", "18f", 0.0335, 0.4337, 0.9021]], "relaxed_in": "r²SCAN", "starting_structure": "a calculated one, made by putting other elements into a structure from the Materials Project or the Crystallography Open Database and relaxing it with the learned potential PET-OMat"}, "values": {"net_doping_per_cm3": [1e+18, 1e+19, 1e+20, 1e+21], "seebeck_coefficient_microvolt_per_K": {"300 K": [-451, -257, -98, -31], "600 K": [-550, -353, -173, -58], "900 K": [-612, -415, -227, -82]}, "seebeck_coefficient_with_scattering_by_density_of_states_microvolt_per_K": {"300 K": [-395, -205, -58, -25], "600 K": [-486, -290, -112, -40], "900 K": [-542, -345, -159, -56]}, "seebeck_coefficient_by_axis_microvolt_per_K": {"a": {"300 K": [-453, -259, -101, -33], "600 K": [-555, -358, -179, -62], "900 K": [-619, -422, -234, -86]}, "c": {"300 K": [-440, -246, -82, 17], "600 K": [-519, -322, -134, 19], "900 K": [-560, -362, -168, 9]}}, "conductivity_over_relaxation_time_1e18_per_ohm_m_s": {"300 K": [0.041, 0.41, 3.8, 28], "600 K": [0.038, 0.37, 3.6, 27], "900 K": [0.035, 0.34, 3.3, 27]}, "conductivity_over_relaxation_time_by_axis_1e18_per_ohm_m_s": {"a": {"300 K": [0.051, 0.51, 4.9, 40], "600 K": [0.048, 0.48, 4.7, 39], "900 K": [0.046, 0.46, 4.5, 39]}, "c": {"300 K": [0.02, 0.2, 1.7, 3.4], "600 K": [0.016, 0.16, 1.4, 3.3], "900 K": [0.012, 0.12, 1.1, 3.1]}}, "fermi_level_above_the_conduction_band_bottom_eV": {"300 K": [-0.07, 0.0, 0.1, 0.37], "600 K": [-0.2, -0.08, 0.07, 0.36], "900 K": [-0.35, -0.17, 0.03, 0.35]}, "conductivity_mass_in_electron_masses": {"300 K": [0.69, 0.69, 0.74, 1.0], "600 K": [0.75, 0.75, 0.79, 1.0], "900 K": [0.81, 0.82, 0.85, 1.1]}, "seebeck_mass_in_electron_masses": {"300 K": [0.72, 0.72, 0.76, 1.0], "600 K": [0.77, 0.78, 0.82, 0.99], "900 K": [0.84, 0.84, 0.87, 0.96]}, "highest_power_factor_over_relaxation_time_1e10_W_per_m_K2_s": {"300 K": 3.8, "600 K": 12, "900 K": 21}, "doping_at_that_power_factor_per_cm3": {"300 K": 6e+19, "600 K": 3e+20, "900 K": 4e+20}, "seebeck_coefficient_at_that_power_factor_microvolt_per_K": {"300 K": -128, "600 K": -107, "900 K": -131}, "gap_of_these_bands_eV": 4.58}, "ground_state": {"method": "r²SCAN", "program": "dft", "energy_above_hull_meV_per_atom": 0, "magnetic_order": "none"}, "notes_on_the_results": {"notes": ["The bands have a gap of 4.58 eV, against a gap of 4.57 eV without spin–orbit coupling.", "Within 0.3 eV of their bottom, the conduction bands have minima at Γ (one valley)."]}, "run_times": {"this_property": ["r²SCAN+SOC single point with band energies, 3 runs (10 atoms, 81 k-points): from 5 s (bands at 8 k-points) to 13 s (bands at 124 k-points) on 16 vCPUs (AMD EPYC), summing to 27 s.", "BoltzTraP2, band interpolation and Boltzmann transport (10 atoms, 9 bands, 148 irreducible k-points): 8 s on 4 vCPUs (AMD EPYC).", "BoltzTraP2, band interpolation and search for valleys (10 atoms, 9 bands, 148 irreducible k-points): 3 s on 4 vCPUs (AMD EPYC).", "Together these used 7.9 vCPU-minutes."]}}